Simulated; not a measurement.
{"series": "Exchange of hydroxide, oxide or water for HSO₄⁻, and a proton, to give M(IV) with 2 × sulfate, at a net charge of 0", "what_changes": "the element M", "about": "These values are gathered from the members' own records, and the series may have further members that aren't given here. A pair of members is compared in the methods that have both. The methods disagree on it if two put it in opposite orders, each by more than any stated margin, and it's otherwise too close to tell if one is within that margin. Signs are counted likewise. A percentage is null where the mean size is within the margin. Agreement between methods doesn't show that they're right.", "quantities": [{"quantity": "log₁₀ K of exchange, with 12 outer waters", "methods_and_checks": ["Single points in def2-TZVPD and SMD water, with any CCSD(T) in a local approximation (DLPNO) and near its basis limit, on B3LYP-D4's structures and vibrations of the lowest forms that a learned potential proposed, at 25 °C. Any CCSD(T) has ωB97M-V's outer waters. All methods share their arrangements, which scatter by about 6 kJ/mol a solute, so small differences between members may be chance. We found too few measured constants of this sort to check it. As a rough guide, this is the check of our binding constants. Against 553 binding constants that were measured, or follow from measured constants, ωB97M-V's values with 12 outer waters were 2.5 powers of ten off on average (50% of their mean size), with a mean error of +1.8."], "members": [{"member": "Ti", "note": "[TiO(SO₄)(H₂O)₄] + HSO₄⁻ + H⁺ ⇌ [Ti(SO₄)₂(H₂O)₄] + H₂O.", "ωB97M-V": -4.1, "PBE0-D3(BJ)": -5.1, "r²SCAN-D4": -3.1}, {"member": "Sn", "note": "[Sn(SO₄)(OH)₂(H₂O)₃] + HSO₄⁻ + H⁺ ⇌ [Sn(HSO₄)(SO₄)(OH)(H₂O)₃] + H₂O.", "ωB97M-V": -2.9, "PBE0-D3(BJ)": -3.5, "r²SCAN-D4": -4.6}, {"member": "Hf", "note": "[Hf(SO₄)(OH)₂(H₂O)₃] + HSO₄⁻ + H⁺ ⇌ [Hf(SO₄)₂(H₂O)₄] + H₂O.", "ωB97M-V": 11.5, "PBE0-D3(BJ)": 8.7, "r²SCAN-D4": 9.2}], "agreement": {"margin": 0.5, "all methods": {"on_each_member's_sign": {"agree": 3, "disagree": 0}, "on_each_pair's_order": {"agree": 2, "disagree": 1}}, "PBE0-D3(BJ) against ωB97M-V": {"on_each_member's_sign": {"agree": 3, "disagree": 0}, "on_each_pair's_order": {"agree": 3, "disagree": 0}, "mean_difference": -1.47, "mean_absolute_difference_as_percent_of_the_mean_size": 23.8, "mean_absolute_difference_in_changes_between_members_as_percent_of_their_mean_size": 14.1}, "r²SCAN-D4 against ωB97M-V": {"on_each_member's_sign": {"agree": 3, "disagree": 0}, "on_each_pair's_order": {"agree": 2, "disagree": 1}, "mean_difference": -1.0, "mean_absolute_difference_as_percent_of_the_mean_size": 27.0, "mean_absolute_difference_in_changes_between_members_as_percent_of_their_mean_size": 21.2}}}, {"quantity": "log₁₀ K of exchange, with no outer waters", "methods_and_checks": ["Single points in def2-TZVPD and SMD water, with any CCSD(T) in a local approximation (DLPNO) and near its basis limit, on B3LYP-D4's structures and vibrations of the lowest forms that a learned potential proposed, at 25 °C. Each species' form was chosen by ωB97M-V, allowing for outer waters, and so needn't be its lowest without them, or in another method. We found too few measured constants of this sort to check it. As a rough guide, this is the check of our binding constants. Against 553 binding constants that were measured, or follow from measured constants, ωB97M-V's values with no outer waters were 9.3 powers of ten off on average (185% of their mean size), with a mean error of +9.3."], "members": [{"member": "Ti", "note": "[TiO(SO₄)(H₂O)₄] + HSO₄⁻ + H⁺ ⇌ [Ti(SO₄)₂(H₂O)₄] + H₂O.", "ωB97M-V": -8.1, "PBE0-D3(BJ)": -4.5, "r²SCAN-D4": -2.8, "LC-ωPBE-D3(BJ)": -6.6}, {"member": "Sn", "note": "[Sn(SO₄)(OH)₂(H₂O)₃] + HSO₄⁻ + H⁺ ⇌ [Sn(HSO₄)(SO₄)(OH)(H₂O)₃] + H₂O.", "ωB97M-V": -4.8, "PBE0-D3(BJ)": -1.6, "r²SCAN-D4": -3.1, "LC-ωPBE-D3(BJ)": -1.5}, {"member": "Hf", "note": "[Hf(SO₄)(OH)₂(H₂O)₃] + HSO₄⁻ + H⁺ ⇌ [Hf(SO₄)₂(H₂O)₄] + H₂O.", "ωB97M-V": 6.0, "PBE0-D3(BJ)": 6.2, "r²SCAN-D4": 6.4, "LC-ωPBE-D3(BJ)": 8.0}], "agreement": {"margin": 0.5, "all methods": {"on_each_member's_sign": {"agree": 3, "disagree": 0}, "on_each_pair's_order": {"agree": 2, "disagree": 0, "too_close_to_tell": 1}}, "PBE0-D3(BJ) against ωB97M-V": {"on_each_member's_sign": {"agree": 3, "disagree": 0}, "on_each_pair's_order": {"agree": 3, "disagree": 0}, "mean_difference": 2.33, "mean_absolute_difference_as_percent_of_the_mean_size": 37.0, "mean_absolute_difference_in_changes_between_members_as_percent_of_their_mean_size": 24.1}, "r²SCAN-D4 against ωB97M-V": {"on_each_member's_sign": {"agree": 3, "disagree": 0}, "on_each_pair's_order": {"agree": 2, "disagree": 0, "too_close_to_tell": 1}, "mean_difference": 2.47, "mean_absolute_difference_as_percent_of_the_mean_size": 39.2, "mean_absolute_difference_in_changes_between_members_as_percent_of_their_mean_size": 34.8}, "LC-ωPBE-D3(BJ) against ωB97M-V": {"on_each_member's_sign": {"agree": 3, "disagree": 0}, "on_each_pair's_order": {"agree": 3, "disagree": 0}, "mean_difference": 2.27, "mean_absolute_difference_as_percent_of_the_mean_size": 36.0, "mean_absolute_difference_in_changes_between_members_as_percent_of_their_mean_size": 12.8}}}, {"quantity": "the product's shortest bond from the centre to that ligand, in Å", "methods_and_checks": ["B3LYP-D4 in C-PCM water, with no outer waters. Each species' form was chosen by ωB97M-V, allowing for outer waters, and so needn't be its lowest without them, or in another method."], "members": [{"member": "Ti", "note": "In [Ti(SO₄)₂(H₂O)₄].", "B3LYP-D4": 1.809}, {"member": "Sn", "note": "In [Sn(HSO₄)(SO₄)(OH)(H₂O)₃].", "B3LYP-D4": 2.051}, {"member": "Hf", "note": "In [Hf(SO₄)₂(H₂O)₄].", "B3LYP-D4": 2.167}]}]}